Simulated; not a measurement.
{"formula": "Sc4NiAl", "space_group": "F-43m", "property": "electric field gradients and quadrupole couplings", "method": {"name": "r²SCAN", "program": "our DFT code", "known_error": "In our tests on 74 crystals, none a known magnet or with a U, 83 quadrupole couplings lay typically 10% from the measured ones, but small ones can be far off, and in four salts with nearly degenerate d orbitals Fe's Mössbauer splittings were mostly 1.6 to 3 times too large."}, "notes": ["The gradients are for atoms at rest. Vzz is the tensor's principal value of largest size. A coupling is the size of eQVzz/h, for the isotope's tabulated quadrupole moment Q (Stone, IAEA, INDC(NDS)-0833, 2021). A site's number counts its element's sites in the structure's order.", "The gradient at Ni is less sure than the known error says. In our repeats of gradients over 0.3 × 10²¹ V/m² that passed our other checks, our DFT code's and VASP's sizes differed by over a quarter at 17 of 48 sites of Ni and 12 of 44 of Ir, against 4% of all others.", "The gradients are those of the magnetic state, whose order, uneven filling of the orbitals or slight distortion can give a site a gradient or an asymmetry that the structure's symmetry forbids. Where it makes a site's atoms differ, the largest is given. An NQR line leaves out the hyperfine field of that order, which would split it."], "caution": "Some of these results are doubtful; see the notes after them.", "values": {"sites": {"Sc1": {"Vzz_1e21_V_per_m2": 0.87, "asymmetry": 0.0, "isotope": "45Sc", "quadrupole_coupling_size_MHz": 4.65, "highest_NQR_line_MHz": 0.996}, "Sc2": {"Vzz_1e21_V_per_m2": -0.27, "asymmetry": 0.79, "isotope": "45Sc", "quadrupole_coupling_size_MHz": 1.42, "highest_NQR_line_MHz": 0.284}, "Sc3": {"Vzz_1e21_V_per_m2": -2.84, "asymmetry": 0.33, "isotope": "45Sc", "quadrupole_coupling_size_MHz": 15.1, "highest_NQR_line_MHz": 3.2}, "Ni": {"Vzz_1e21_V_per_m2": 7.1, "asymmetry": 0.0, "isotope": "61Ni", "quadrupole_coupling_size_MHz": 27.8, "highest_NQR_line_MHz": 13.9}, "Al": {"Vzz_1e21_V_per_m2": 1.18, "asymmetry": 0.0, "Vzz_axis": "along ⟨111⟩", "isotope": "27Al", "quadrupole_coupling_size_MHz": 4.18, "highest_NQR_line_MHz": 1.25}}}, "structure": {"cell": {"a": 12.474}, "sites": [["Sc", "16e", 0.1017, 0.1017, 0.1017], ["Sc", "24f", 0.3124, 0, 0], ["Sc", "24g", 0.5595, 0.25, 0.25], ["Ni", "16e", 0.8935, 0.8935, 0.8935], ["Al", "16e", 0.3302, 0.3302, 0.3302]], "relaxed_in": "r²SCAN", "starting_structure": "a calculated one from the Alexandria database"}, "ground_state": {"method": "r²SCAN", "program": "our DFT code", "energy_above_hull_meV_per_atom": 0, "magnetic_order": "ferromagnetic"}, "notes_on_the_results": {"notes": ["Among the atoms of Al, Vzz lies along 4 different directions.", "By Löwdin's projections, Al's p orbital along the axis of Vzz holds 0.82 electrons, and the two across it 0.99 each on average. These counts move charge from anions to cations, so they compare only between sites with like neighbours, and to about 0.03 electron. In our tests an imbalance of under 0.2 electron followed the gradient poorly.", "At Sc1, Sc2, Sc3 and Ni, a coarser mesh of k-points may change the gradient by up to a quarter, or by 0.04 × 10²¹ V/m² where it is small.", "The remaining notes are on the crystal's structure and ground state.", "DFT often gives a metal weak moments that the real one lacks, so this one's may not be real."]}, "run_times": {"this_property": ["Our DFT code, r²SCAN single point with electric field gradients, 2 runs (24 atoms, spin-polarised): 52 s (6×6×6 k-mesh) and 62 s (432 k-points) on 16 vCPUs (AMD EPYC).", "Our DFT code, r²SCAN single point (24 atoms, 6×6×6 k-mesh, spin-polarised): 80 s on 16 vCPUs (AMD EPYC).", "Together these used 52 vCPU-minutes."]}}